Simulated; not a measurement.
{"formula": "VRh2Pt", "space_group": "Ama2", "property": "magnetic ground state among collinear orders", "method": {"name": "r²SCAN", "program": "dft", "known_error": "On metals of V to Ni other than oxides and halides in our tests, it told rightly whether a magnet has a net moment or is an antiferromagnet in 82 of 96, made strong magnets' net moments 14% too large on average, and gave moments to 13 of 22 that have no magnetic order. Its competing phases and elements may have used any of our builds. Put on one zero, their energies agreed within 0.13 meV per atom in nine of ten, but about one magnetic run in fifty ended in another state."}, "notes": ["The values leave out spin–orbit coupling."], "values": {"magnetic_order": "none", "kind_of_order_is_decided_in_this_method": true, "net_moment_μB_per_formula_unit": 0.0}, "structure": {"cell": {"a": 4.315, "b": 9.432, "c": 5.423}, "sites": [["V", "4b", 0.25, 0.1685, 0], ["Rh", "4b", 0.25, 0.1681, 0.4913], ["Rh", "4b", 0.25, 0.4171, 0.7444], ["Pt", "4b", 0.25, 0.4143, 0.248]], "relaxed_in": "r²SCAN", "starting_structure": "a calculated one from the Open Quantum Materials Database"}, "ground_state": {"method": "r²SCAN", "program": "dft", "energy_above_hull_meV_per_atom": 1}, "notes_on_the_results": {"notes": ["No lower state came from starting with parallel or opposed spins."]}}